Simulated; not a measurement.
{"material": "amorphous Si₀.₇Hf₀.₃O₂ on Ga₂AsP", "family": "amorphous insulators on silicon, germanium and other cubic channels", "design": {"channel": "Ga2AsP", "host": "Si", "guest": "Hf", "share": 0.3, "nitrogen": 0}, "what": "one periodic stack of amorphous Si₀.₇Hf₀.₃O₂ and Ga₂AsP(001), with two interfaces", "formula": "Ga48Hf13As20O100P20Si31", "method": "A stack is periodic, with two abrupt interfaces on Ga₂AsP(001), and has no native oxide, interlayer, hydrogen or fixed charge. Both of the channel's faces end in Ga. The insulator has just enough extra anions to take the electrons of the faces' cut bonds. The channel is an unstrained, ordered cell of eight atoms, and not a random alloy. The insulator was melted and quenched between the faces by the learned potential PET-MAD, with every mass set to 25 u, under restraints that keep the channel whole, its back bonds free of anions, the anions apart and the film unpolarised. Then r²SCAN relaxed it for up to about eight steps at one k-point, with the channel's inner planes held, and lined up the two sides by the potentials at their atoms. The insulator's edges are medians over 6 cells of the glass alone, which PET-MAD quenched and r²SCAN relaxed. They are from PBE0 with 1/ε∞ of exact exchange, in one snapshot of PET-MAD's zero-point and 300 K vibrations. The channel's edges are HSE06's at r²SCAN's lattice, with the valence edge raised as spin–orbit coupling raises r²SCAN's. The code is our DFT code, but for the channel's lattice and spin–orbit shift and the glass's ε∞, which are VASP's.", "check_against_measurements": {"summary": "This method failed its check, against internal photoemission from one group on 12 channels and photoemission from seven groups on silicon. Between channels, a change in the insulator's conduction edge over the channel's valence edge was 0.68 eV off (root mean square), where 0.5 was allowed and predicting no change gives 0.70. A change of insulator was 0.69 eV off for electrons, against 0.64, and 0.87 for holes, against 0.92. Without silica, both were about twice as far off as predicting no change. Against internal photoemission, the conduction edges of insulators other than silica lay 0.5 eV too low on silicon, on average, and 0.5 eV too high on germanium. Barriers for holes were 0.7 eV too high on average, and Al₂O₃'s and HfO₂'s on silicon 0.9 to 2.3 eV too high. Nine of the alloy channels weren't compared, SiGe among them. The channel's gap, which the barrier for electrons subtracts, is unchecked, as are the density, the permittivity and the bonds.", "properties": {}}, "caveats": ["The potential feels no long-range field, and it sets where the ions near the interface end up, and so the interface's dipole. Melting eight pairs again in r²SCAN moved their mean barriers by up to 0.7 eV, and the standard errors leave that out.", "A stack has a gap if r²SCAN gives it over 0.3 eV at its one k-point. The others are averaged in, and the mean is unsound if they are the majority.", "By our own rule, a cell is partly crystallised if its cations' strongest Bragg peak is over half a perfect crystal's. Glassy ones have 0.15 to 0.4 of it, and some lie between.", "The hybrid's gaps of these glasses can miss those of real films by about 2 eV either way. Silica's is 9.9 eV against a measured 8.9 (Afanas'ev and Stesmans, 2000)."], "this_stack": {"electron_barrier_ev": 3.214, "hole_barrier_ev": 3.418, "r2scan_gap_at_one_k_point_ev": 2.041}, "mean_of_all_stacks": {"electron_barrier_ev": 2.829, "hole_barrier_ev": 3.803, "percent_with_a_gap": 100.0}, "partly_crystallised": false, "strongest_bragg_peak_of_the_cations": 0.218, "mean_atom_of_the_channel_faces": {"bonds_to_insulator_anions": 2.188, "bonds_to_insulator_cations": 0.188, "bonds_along_the_face": 0.0, "share_with_under_four_bonds": 0.0}, "largest_force_left_ev_angstrom": 0.093, "quench_ps": 13.8, "structure_from_learned_potential": {"lattice_angstrom": [[11.115, 0.0, 0.0], [0.0, 11.115, 0.0], [0.0, 0.0, 33.17]], "sites_fractional": [["Ga", 0.0336, 0.0228, 0.4285], ["Ga", 0.2646, 0.2797, 0.417], ["Ga", 0.9666, 0.4867, 0.4194], ["Ga", 0.2673, 0.7558, 0.4046], ["Ga", 0.4844, 0.9567, 0.4245], ["Ga", 0.757, 0.2574, 0.4259], ["Ga", 0.5208, 0.4858, 0.4117], ["Ga", 0.7344, 0.743, 0.4177], ["P", 0.1129, 0.3752, 0.3784], ["As", 0.3763, 0.1177, 0.3824], ["P", 0.1241, 0.8833, 0.3792], ["As", 0.3854, 0.613, 0.3705], ["P", 0.6423, 0.3647, 0.3729], ["As", 0.8875, 0.1275, 0.3827], ["P", 0.6224, 0.8747, 0.3778], ["As", 0.8781, 0.6348, 0.3758], ["Ga", 0.0035, 0.2462, 0.3355], ["Ga", 0.2483, 0.0067, 0.3362], ["Ga", 0.0083, 0.755, 0.3347], ["Ga", 0.2391, 0.4946, 0.3344], ["Ga", 0.5047, 0.2441, 0.3369], ["Ga", 0.7514, 0.0047, 0.3382], ["Ga", 0.5077, 0.7519, 0.3333], ["Ga", 0.7496, 0.5034, 0.3343], ["P", 0.125, 0.125, 0.2932], ["As", 0.375, 0.375, 0.2932], ["P", 0.125, 0.625, 0.2932], ["As", 0.375, 0.875, 0.2932], ["P", 0.625, 0.125, 0.2932], ["As", 0.875, 0.375, 0.2932], ["P", 0.625, 0.625, 0.2932], ["As", 0.875, 0.875, 0.2932], ["Ga", 0.0044, 0.0, 0.2513], ["Ga", 0.2456, 0.25, 0.2513], ["Ga", 0.0044, 0.5, 0.2513], ["Ga", 0.2456, 0.75, 0.2513], ["Ga", 0.5044, 0.0, 0.2513], ["Ga", 0.7456, 0.25, 0.2513], ["Ga", 0.5044, 0.5, 0.2513], ["Ga", 0.7456, 0.75, 0.2513], ["P", 0.125, 0.375, 0.2094], ["As", 0.375, 0.125, 0.2094], ["P", 0.125, 0.875, 0.2094], ["As", 0.375, 0.625, 0.2094], ["P", 0.625, 0.375, 0.2094], ["As", 0.875, 0.125, 0.2094], ["P", 0.625, 0.875, 0.2094], ["As", 0.875, 0.625, 0.2094], ["Ga", 0.0044, 0.25, 0.1675], ["Ga", 0.2456, 0.0, 0.1675], ["Ga", 0.0044, 0.75, 0.1675], ["Ga", 0.2456, 0.5, 0.1675], ["Ga", 0.5044, 0.25, 0.1675], ["Ga", 0.7456, 0.0, 0.1675], ["Ga", 0.5044, 0.75, 0.1675], ["Ga", 0.7456, 0.5, 0.1675], ["P", 0.125, 0.125, 0.1257], ["As", 0.375, 0.375, 0.1257], ["P", 0.125, 0.625, 0.1257], ["As", 0.375, 0.875, 0.1257], ["P", 0.625, 0.125, 0.1257], ["As", 0.875, 0.375, 0.1257], ["P", 0.625, 0.625, 0.1257], ["As", 0.875, 0.875, 0.1257], ["Ga", 0.0077, 0.9999, 0.0856], ["Ga", 0.2535, 0.2465, 0.0806], ["Ga", 0.0086, 0.5002, 0.082], ["Ga", 0.2455, 0.7508, 0.0833], ["Ga", 0.502, 0.0019, 0.0809], ["Ga", 0.7439, 0.2513, 0.0872], ["Ga", 0.4996, 0.5062, 0.0839], ["Ga", 0.739, 0.7547, 0.086], ["P", 0.1409, 0.3826, 0.0374], ["As", 0.3721, 0.1115, 0.033], ["P", 0.1279, 0.8789, 0.0443], ["As", 0.3782, 0.6331, 0.0383], ["P", 0.6246, 0.3739, 0.0466], ["As", 0.8772, 0.1324, 0.0479], ["P", 0.6228, 0.867, 0.0385], ["As", 0.871, 0.6372, 0.0466], ["Ga", 0.028, 0.2284, 0.0077], ["Ga", 0.2267, 0.9663, 0.9861], ["Ga", 0.9821, 0.779, 0.0059], ["Ga", 0.2713, 0.5047, 0.9905], ["Ga", 0.4952, 0.2683, 0.002], ["Ga", 0.7617, 0.9953, 0.0086], ["Ga", 0.5223, 0.7269, 0.9906], ["Ga", 0.7481, 0.5045, 0.0095], ["Hf", 0.1172, 0.141, 0.9251], ["O", 0.2493, 0.2666, 0.6043], ["O", 0.1567, 0.8768, 0.783], ["O", 0.5032, 0.7714, 0.9395], ["O", 0.3499, 0.7894, 0.5175], ["Si", 0.9134, 0.3775, 0.9376], ["O", 0.4922, 0.2281, 0.4978], ["O", 0.8934, 0.8495, 0.538], ["O", 0.8071, 0.2582, 0.8096], ["O", 0.5365, 0.9964, 0.6662], ["O", 0.7512, 0.0467, 0.8427], ["Si", 0.0057, 0.7444, 0.857], ["Si", 0.5786, 0.1209, 0.4824], ["O", 0.7976, 0.7779, 0.7184], ["O", 0.398, 0.8302, 0.7013], ["O", 0.2717, 0.1446, 0.5344], ["O", 0.0295, 0.7255, 0.5945], ["O", 0.9948, 0.2659, 0.9541], ["Si", 0.5903, 0.0745, 0.7522], ["O", 0.0156, 0.7566, 0.4771], ["Si", 0.4847, 0.7856, 0.891], ["O", 0.6344, 0.2451, 0.866], ["O", 0.4526, 0.6556, 0.8707], ["O", 0.1891, 0.0347, 0.873], ["O", 0.5985, 0.3047, 0.9528], ["O", 0.6473, 0.6117, 0.438], ["O", 0.6058, 0.5881, 0.5779], ["Si", 0.8575, 0.9737, 0.9388], ["O", 0.1619, 0.0805, 0.4579], ["O", 0.3656, 0.4715, 0.6238], ["Hf", 0.4698, 0.6095, 0.6159], ["O", 0.9409, 0.9412, 0.6086], ["O", 0.6784, 0.1065, 0.5199], ["O", 0.232, 0.2221, 0.8097], ["Si", 0.6992, 0.1737, 0.828], ["O", 0.026, 0.6795, 0.9665], ["O", 0.637, 0.1492, 0.4389], ["O", 0.9685, 0.0412, 0.9185], ["O", 0.6722, 0.9536, 0.7562], ["O", 0.417, 0.4155, 0.9719], ["O", 0.605, 0.4608, 0.9069], ["Si", 0.7077, 0.5074, 0.4677], ["O", 0.0995, 0.7208, 0.8929], ["O", 0.3036, 0.0419, 0.6769], ["O", 0.6357, 0.5454, 0.8289], ["Si", 0.4764, 0.707, 0.7084], ["Hf", 0.8823, 0.1276, 0.5138], ["O", 0.3963, 0.5895, 0.7207], ["Hf", 0.4158, 0.3884, 0.4888], ["O", 0.7514, 0.7719, 0.797], ["O", 0.3534, 0.3711, 0.5443], ["O", 0.5921, 0.4185, 0.467], ["Si", 0.3308, 0.0254, 0.8917], ["O", 0.8053, 0.3215, 0.9105], ["Hf", 0.2311, 0.7576, 0.5595], ["O", 0.2605, 0.4168, 0.7615], ["O", 0.224, 0.6527, 0.765], ["Si", 0.0329, 0.418, 0.8622], ["O", 0.0491, 0.1848, 0.5181], ["O", 0.234, 0.5883, 0.9458], ["Si", 0.547, 0.4535, 0.9517], ["O", 0.509, 0.9949, 0.4762], ["Si", 0.1144, 0.7392, 0.774], ["O", 0.9841, 0.1063, 0.7996], ["Si", 0.179, 0.1713, 0.497], ["O", 0.1223, 0.1043, 0.9856], ["O", 0.0346, 0.3274, 0.7806], ["Si", 0.6554, 0.0803, 0.6712], ["O", 0.9236, 0.6133, 0.6765], ["O", 0.1216, 0.478, 0.6171], ["O", 0.8424, 0.2366, 0.4735], ["O", 0.152, 0.6281, 0.528], ["O", 0.4545, 0.0336, 0.7398], ["Hf", 0.8815, 0.092, 0.6295], ["O", 0.2105, 0.8268, 0.9558], ["Si", 0.953, 0.2445, 0.8109], ["Hf", 0.1027, 0.9995, 0.821], ["O", 0.4198, 0.581, 0.4838], ["O", 0.9345, 0.9807, 0.4753], ["O", 0.6083, 0.5631, 0.978], ["Si", 0.8978, 0.6701, 0.7213], ["O", 0.0037, 0.2693, 0.8572], ["O", 0.984, 0.8886, 0.8467], ["Si", 0.1779, 0.2973, 0.7715], ["O", 0.022, 0.7331, 0.7366], ["O", 0.5985, 0.1531, 0.7929], ["Si", 0.9025, 0.8406, 0.4889], ["O", 0.7509, 0.0587, 0.9578], ["Si", 0.2411, 0.3985, 0.6285], ["O", 0.0513, 0.5221, 0.4643], ["Si", 0.717, 0.5102, 0.5604], ["O", 0.8073, 0.8711, 0.9104], ["Si", 0.9932, 0.8564, 0.5747], ["O", 0.1702, 0.437, 0.8503], ["O", 0.8921, 0.9047, 0.9835], ["O", 0.4356, 0.4198, 0.8558], ["O", 0.8385, 0.5286, 0.5874], ["Si", 0.3655, 0.712, 0.4774], ["O", 0.2152, 0.2791, 0.9105], ["O", 0.3444, 0.7233, 0.6022], ["Hf", 0.7644, 0.8722, 0.8531], ["O", 0.6407, 0.1524, 0.7138], ["Hf", 0.8032, 0.5867, 0.8134], ["O", 0.6745, 0.37, 0.5617], ["O", 0.2254, 0.6863, 0.4568], ["O", 0.0, 0.4553, 0.9089], ["O", 0.1749, 0.1995, 0.7353], ["Hf", 0.3016, 0.3045, 0.8595], ["O", 0.7456, 0.5457, 0.513], ["O", 0.2888, 0.0491, 0.939], ["O", 0.3827, 0.8915, 0.8841], ["O", 0.7836, 0.8, 0.4666], ["O", 0.395, 0.1414, 0.8736], ["O", 0.42, 0.5668, 0.7971], ["O", 0.8654, 0.6999, 0.8597], ["Si", 0.1454, 0.7045, 0.9401], ["O", 0.8564, 0.4401, 0.976], ["O", 0.8359, 0.1572, 0.5733], ["O", 0.0508, 0.6865, 0.8147], ["Si", 0.4905, 0.5462, 0.8394], ["O", 0.4663, 0.1866, 0.5808], ["O", 0.5372, 0.6691, 0.6659], ["O", 0.5763, 0.7371, 0.7426], ["O", 0.2428, 0.2883, 0.4738], ["Hf", 0.6417, 0.2033, 0.5724], ["Hf", 0.1862, 0.1778, 0.6781], ["O", 0.2261, 0.3493, 0.6737], ["O", 0.7828, 0.0111, 0.6709], ["O", 0.386, 0.392, 0.4275], ["Si", 0.3384, 0.2391, 0.5651], ["Si", 0.3238, 0.5499, 0.7617], ["O", 0.024, 0.1564, 0.6554], ["Si", 0.4184, 0.9744, 0.6957], ["O", 0.1225, 0.8986, 0.5573], ["O", 0.8155, 0.4414, 0.4418], ["Si", 0.1038, 0.6415, 0.4827], ["O", 0.6012, 0.8328, 0.867], ["O", 0.4014, 0.8039, 0.4392], ["O", 0.9246, 0.4762, 0.8356], ["Si", 0.6639, 0.3228, 0.9049], ["Hf", 0.975, 0.576, 0.6214], ["O", 0.8488, 0.5768, 0.7551], ["Si", 0.6987, 0.8107, 0.7525], ["O", 0.6816, 0.1684, 0.6319]]}, "structure_after_r2scan": {"lattice_angstrom": [[11.115, 0.0, 0.0], [0.0, 11.115, 0.0], [0.0, 0.0, 33.17]], "sites_fractional": [["Ga", 0.0304, 0.0207, 0.4295], ["Ga", 0.2638, 0.2789, 0.4168], ["Ga", 0.9637, 0.4872, 0.42], ["Ga", 0.2654, 0.7578, 0.4051], ["Ga", 0.4795, 0.9585, 0.4247], ["Ga", 0.7484, 0.2571, 0.4257], ["Ga", 0.5175, 0.4871, 0.4124], ["Ga", 0.7294, 0.7424, 0.4168], ["P", 0.1107, 0.3751, 0.379], ["As", 0.3739, 0.1173, 0.3819], ["P", 0.1219, 0.8839, 0.3793], ["As", 0.3823, 0.6135, 0.3714], ["P", 0.6395, 0.3662, 0.3731], ["As", 0.8846, 0.127, 0.3837], ["P", 0.6182, 0.8757, 0.3777], ["As", 0.8761, 0.635, 0.376], ["Ga", 0.0022, 0.245, 0.3359], ["Ga", 0.2466, 0.0056, 0.3359], ["Ga", 0.0076, 0.7541, 0.3349], ["Ga", 0.2374, 0.494, 0.3347], ["Ga", 0.5038, 0.2434, 0.3368], ["Ga", 0.7501, 0.0041, 0.3384], ["Ga", 0.5063, 0.7507, 0.3334], ["Ga", 0.7492, 0.5031, 0.3344], ["P", 0.125, 0.125, 0.2932], ["As", 0.375, 0.375, 0.2932], ["P", 0.125, 0.625, 0.2932], ["As", 0.375, 0.875, 0.2932], ["P", 0.625, 0.125, 0.2932], ["As", 0.875, 0.375, 0.2932], ["P", 0.625, 0.625, 0.2932], ["As", 0.875, 0.875, 0.2932], ["Ga", 0.0044, 0.0, 0.2513], ["Ga", 0.2456, 0.25, 0.2513], ["Ga", 0.0044, 0.5, 0.2513], ["Ga", 0.2456, 0.75, 0.2513], ["Ga", 0.5044, 0.0, 0.2513], ["Ga", 0.7456, 0.25, 0.2513], ["Ga", 0.5044, 0.5, 0.2513], ["Ga", 0.7456, 0.75, 0.2513], ["P", 0.125, 0.375, 0.2094], ["As", 0.375, 0.125, 0.2094], ["P", 0.125, 0.875, 0.2094], ["As", 0.375, 0.625, 0.2094], ["P", 0.625, 0.375, 0.2094], ["As", 0.875, 0.125, 0.2094], ["P", 0.625, 0.875, 0.2094], ["As", 0.875, 0.625, 0.2094], ["Ga", 0.0044, 0.25, 0.1675], ["Ga", 0.2456, 0.0, 0.1675], ["Ga", 0.0044, 0.75, 0.1675], ["Ga", 0.2456, 0.5, 0.1675], ["Ga", 0.5044, 0.25, 0.1675], ["Ga", 0.7456, 0.0, 0.1675], ["Ga", 0.5044, 0.75, 0.1675], ["Ga", 0.7456, 0.5, 0.1675], ["P", 0.125, 0.125, 0.1257], ["As", 0.375, 0.375, 0.1257], ["P", 0.125, 0.625, 0.1257], ["As", 0.375, 0.875, 0.1257], ["P", 0.625, 0.125, 0.1257], ["As", 0.875, 0.375, 0.1257], ["P", 0.625, 0.625, 0.1257], ["As", 0.875, 0.875, 0.1257], ["Ga", 0.0071, 0.0003, 0.0852], ["Ga", 0.2516, 0.2465, 0.0801], ["Ga", 0.0072, 0.5003, 0.0819], ["Ga", 0.2451, 0.75, 0.0831], ["Ga", 0.5004, 0.0022, 0.0805], ["Ga", 0.7434, 0.2506, 0.0868], ["Ga", 0.4991, 0.5056, 0.0837], ["Ga", 0.7383, 0.7536, 0.0857], ["P", 0.1357, 0.3807, 0.0365], ["As", 0.3666, 0.1088, 0.0322], ["P", 0.1237, 0.8748, 0.0435], ["As", 0.3739, 0.6293, 0.0379], ["P", 0.621, 0.3717, 0.046], ["As", 0.8736, 0.1292, 0.0467], ["P", 0.6178, 0.8627, 0.0385], ["As", 0.8667, 0.6327, 0.0458], ["Ga", 0.0226, 0.2264, 0.0062], ["Ga", 0.2177, 0.9612, 0.9844], ["Ga", 0.9763, 0.7742, 0.0049], ["Ga", 0.2631, 0.5037, 0.9897], ["Ga", 0.4889, 0.266, 0.0023], ["Ga", 0.7564, 0.9902, 0.0086], ["Ga", 0.5167, 0.7215, 0.9901], ["Ga", 0.7425, 0.5013, 0.0079], ["Hf", 0.1041, 0.1307, 0.924], ["O", 0.2315, 0.2658, 0.6037], ["O", 0.1409, 0.8669, 0.7822], ["O", 0.4865, 0.7633, 0.9393], ["O", 0.341, 0.7908, 0.5179], ["Si", 0.9006, 0.3691, 0.9354], ["O", 0.5051, 0.232, 0.5046], ["O", 0.8861, 0.835, 0.5365], ["O", 0.7822, 0.2451, 0.8061], ["O", 0.5181, 0.9848, 0.665], ["O", 0.726, 0.0366, 0.841], ["Si", 0.9885, 0.7377, 0.8556], ["Si", 0.575, 0.12, 0.4832], ["O", 0.7696, 0.7709, 0.7168], ["O", 0.3749, 0.8204, 0.6996], ["O", 0.2638, 0.1413, 0.5347], ["O", 0.016, 0.7275, 0.5965], ["O", 0.9845, 0.2601, 0.9526], ["Si", 0.5653, 0.0682, 0.75], ["O", 0.0084, 0.7589, 0.4727], ["Si", 0.4689, 0.7749, 0.8907], ["O", 0.6165, 0.2363, 0.8652], ["O", 0.4338, 0.6451, 0.871], ["O", 0.1714, 0.0208, 0.8718], ["O", 0.5867, 0.299, 0.9522], ["O", 0.6412, 0.6124, 0.4375], ["O", 0.591, 0.5885, 0.5777], ["Si", 0.8451, 0.9665, 0.938], ["O", 0.1605, 0.0749, 0.4583], ["O", 0.3472, 0.4694, 0.6231], ["Hf", 0.4541, 0.6054, 0.6156], ["O", 0.9125, 0.9425, 0.6048], ["O", 0.6758, 0.0935, 0.5193], ["O", 0.2019, 0.2011, 0.8073], ["Si", 0.6748, 0.1638, 0.8262], ["O", 0.0142, 0.6693, 0.9663], ["O", 0.6267, 0.1497, 0.4388], ["O", 0.9535, 0.0361, 0.9171], ["O", 0.649, 0.9486, 0.7542], ["O", 0.4077, 0.413, 0.9716], ["O", 0.5906, 0.4529, 0.9052], ["Si", 0.7028, 0.5092, 0.4678], ["O", 0.0805, 0.7121, 0.8919], ["O", 0.2845, 0.0332, 0.6736], ["O", 0.6092, 0.5377, 0.8259], ["Si", 0.4533, 0.6978, 0.7086], ["Hf", 0.876, 0.133, 0.5144], ["O", 0.3763, 0.5787, 0.7213], ["Hf", 0.4134, 0.388, 0.4897], ["O", 0.7298, 0.7668, 0.7959], ["O", 0.3426, 0.3683, 0.5438], ["O", 0.5882, 0.419, 0.4666], ["Si", 0.3143, 0.0147, 0.8892], ["O", 0.7903, 0.3113, 0.9095], ["Hf", 0.221, 0.7654, 0.5598], ["O", 0.2391, 0.4019, 0.7612], ["O", 0.1929, 0.6376, 0.7596], ["Si", 0.0091, 0.4063, 0.8578], ["O", 0.0435, 0.1905, 0.5151], ["O", 0.2251, 0.5872, 0.9449], ["Si", 0.5372, 0.4486, 0.9507], ["O", 0.4926, 0.0025, 0.4765], ["Si", 0.0925, 0.7311, 0.7728], ["O", 0.9595, 0.0908, 0.7969], ["Si", 0.1754, 0.1689, 0.4965], ["O", 0.1137, 0.0994, 0.9846], ["O", 0.0092, 0.3122, 0.7767], ["Si", 0.6339, 0.074, 0.6691], ["O", 0.9048, 0.6102, 0.6764], ["O", 0.1036, 0.476, 0.6172], ["O", 0.8279, 0.2392, 0.4745], ["O", 0.1396, 0.639, 0.5281], ["O", 0.4302, 0.0246, 0.7378], ["Hf", 0.8599, 0.0927, 0.6279], ["O", 0.1877, 0.8256, 0.9535], ["Si", 0.9279, 0.2296, 0.8073], ["Hf", 0.0881, 0.995, 0.8183], ["O", 0.4124, 0.5796, 0.4849], ["O", 0.9286, 0.9826, 0.4766], ["O", 0.6007, 0.5576, 0.9767], ["Si", 0.873, 0.667, 0.7208], ["O", 0.9778, 0.2584, 0.8532], ["O", 0.969, 0.8816, 0.8447], ["Si", 0.1532, 0.2826, 0.769], ["O", 0.9926, 0.7352, 0.7375], ["O", 0.5724, 0.1453, 0.7914], ["Si", 0.8958, 0.8405, 0.4877], ["O", 0.7386, 0.0505, 0.9575], ["Si", 0.223, 0.3967, 0.6287], ["O", 0.0496, 0.5228, 0.4645], ["Si", 0.7032, 0.5113, 0.5605], ["O", 0.7947, 0.8642, 0.9095], ["Si", 0.9781, 0.8544, 0.5746], ["O", 0.1467, 0.4209, 0.8447], ["O", 0.8847, 0.8993, 0.9826], ["O", 0.4141, 0.4091, 0.8545], ["O", 0.8239, 0.5296, 0.5879], ["Si", 0.3602, 0.7121, 0.4781], ["O", 0.1974, 0.2693, 0.9068], ["O", 0.3316, 0.7223, 0.6023], ["Hf", 0.748, 0.8644, 0.8525], ["O", 0.6137, 0.147, 0.7114], ["Hf", 0.7782, 0.5804, 0.8119], ["O", 0.6608, 0.3714, 0.5614], ["O", 0.2213, 0.6873, 0.4567], ["O", 0.9833, 0.4446, 0.9048], ["O", 0.1543, 0.1882, 0.7318], ["Hf", 0.2802, 0.2927, 0.8558], ["O", 0.7352, 0.5482, 0.5135], ["O", 0.2781, 0.0418, 0.9368], ["O", 0.3686, 0.8814, 0.8825], ["O", 0.7758, 0.8045, 0.465], ["O", 0.3746, 0.1302, 0.8689], ["O", 0.3855, 0.5621, 0.7982], ["O", 0.8478, 0.6923, 0.8575], ["Si", 0.1303, 0.6988, 0.9387], ["O", 0.8472, 0.4364, 0.9735], ["O", 0.8231, 0.1685, 0.5724], ["O", 0.0364, 0.677, 0.8143], ["Si", 0.4656, 0.5376, 0.8383], ["O", 0.4514, 0.1866, 0.5831], ["O", 0.5175, 0.659, 0.6666], ["O", 0.5507, 0.7318, 0.7433], ["O", 0.2451, 0.2829, 0.4735], ["Hf", 0.6244, 0.203, 0.5685], ["Hf", 0.1692, 0.1718, 0.6745], ["O", 0.2087, 0.3445, 0.6734], ["O", 0.7646, 0.0112, 0.6704], ["O", 0.3874, 0.3873, 0.4283], ["Si", 0.3257, 0.2382, 0.5658], ["Si", 0.2973, 0.5384, 0.7609], ["O", 0.0063, 0.1537, 0.6523], ["Si", 0.3973, 0.9646, 0.6936], ["O", 0.1074, 0.9028, 0.5587], ["O", 0.8124, 0.4468, 0.4424], ["Si", 0.0973, 0.6459, 0.482], ["O", 0.5875, 0.8186, 0.8672], ["O", 0.3995, 0.8029, 0.4399], ["O", 0.8997, 0.4669, 0.8324], ["Si", 0.649, 0.3144, 0.9039], ["Hf", 0.9595, 0.5768, 0.6217], ["O", 0.8244, 0.5714, 0.754], ["Si", 0.674, 0.8054, 0.7518], ["O", 0.6597, 0.1582, 0.6286]]}, "definitions": "The barrier for holes is the channel's valence edge less the insulator's, and that for electrons is the insulator's conduction edge less the channel's. By our own rule, the glass's valence edge passes over one filled level for every 20 anions, which in oxides usually puts it 0.2 to 0.7 eV under the highest, and with nitrogen can put it further. Its conduction edge passes over up to as many empty levels that are spread over fewer than ten atoms.", "run_times": ["r²SCAN and HSE06 on the channel's crystal in our DFT code (8 atoms): 49 s on 16 vCPUs (AMD EPYC).", "melt, quench and vibrations of the glass with PET-MAD, 6 runs (111 atoms): 2,100 to 2,562 s each on 4 vCPUs (AMD EPYC).", "r²SCAN relaxation of the glass in our DFT code, 6 runs (111 atoms): 136 to 384 s each on 16 vCPUs (AMD EPYC, Intel Xeon).", "levels of the glass in our DFT code, once with HSE06 and twice with dielectric-dependent PBE0, 6 runs (111 atoms): 381 to 595 s each on 16 vCPUs (AMD EPYC, Intel Xeon).", "melt and quench of the insulator on the channel with PET-MAD, 10 runs (232 atoms): 593 to 1,825 s each on 16 vCPUs (AMD EPYC, Intel Xeon).", "r²SCAN relaxation of the stack in our DFT code, 10 runs (232 atoms): 193 to 755 s each on 16 vCPUs (AMD EPYC, Intel Xeon)."]}